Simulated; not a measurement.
{"formula": "Ta2Pt9In", "space_group": "P4/mmm", "property": "plasma frequency and Fermi velocity", "method": {"name": "r²SCAN", "program": "The DFT code and BoltzTraP2 26.3.1", "known_error": "In our tests on 28 metals, its plasma frequencies missed the measured ones by 13% in the median and were mostly too high, most of all in the magnets Fe and FeSn, at 1.7 and 2.6 times the measured."}, "notes": ["BoltzTraP2 interpolated the bands from 270 irreducible k-points. The sums over the Fermi surface are at 300 K, without spin–orbit coupling. The plasma frequency is Drude's, unscreened. All electrons are taken to have one mean free path λ, which isn't calculated. Correlations that make electrons heavier are left out."], "structure": {"cell": {"a": 3.981, "c": 12.001}, "sites": [["Ta", "2g", 0, 0, 0.3299], ["Pt", "1c", 0.5, 0.5, 0], ["Pt", "2e", 0, 0.5, 0.5], ["Pt", "2h", 0.5, 0.5, 0.3378], ["Pt", "4i", 0, 0.5, 0.1765], ["In", "1a", 0, 0, 0]], "relaxed_in": "r²SCAN", "starting_structure": "a calculated one from the Alexandria database"}, "values": {"plasma_frequency_eV": 2.28, "rms_fermi_velocity_1e5_m_per_s": 2.37, "resistivity_times_mean_free_path_1e-16_ohm_m2": 24.5, "lowest_plasma_frequency_eV": 1.62, "highest_plasma_frequency_eV": 2.54, "resistivity_times_mean_free_path_along_best_axis_1e-16_ohm_m2": 19.6, "resistivity_times_mean_free_path_along_worst_axis_1e-16_ohm_m2": 48.6}, "ground_state": {"method": "r²SCAN", "program": "dft", "energy_above_hull_meV_per_atom": 53, "magnetic_order": "none"}, "notes_on_the_results": {"notes": ["The plasma frequency is 2.54 eV in the ab plane and 1.62 along c, with a root mean square of 2.28. On their own k-mesh, these sums have 0.56 states per eV and atom at the Fermi level.", "The resistivity times λ is 19.6 × 10⁻¹⁶ Ω m² in the ab plane and 48.6 along c, with a harmonic mean of 24.5."]}, "run_times": {"this_property": ["r²SCAN single point with band energies (12 atoms, 256 k-points, bands at 50 k-points): 28 s on 4 vCPUs (Intel Xeon).", "r²SCAN single point with band energies, 4 runs (12 atoms, 256 k-points): from 15 s (bands at 126 k-points) to 32 s (bands at 320 k-points) on 16 vCPUs, summing to 85 s.", "BoltzTraP2, band interpolation and Boltzmann transport, 3 runs (12 atoms, 9 bands): from 4 s (126 irreducible k-points) to 5 s (50 irreducible k-points) on 4 vCPUs (Intel Xeon), summing to 13 s.", "Together these used 25 vCPU-minutes."]}}